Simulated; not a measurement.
{"formula": "CuIn5Se8", "space_group": "F-43m", "property": "relaxed structure and formation energy", "method": {"name": "r²SCAN+rVV10", "program": "dft"}, "notes": ["A learned potential took the relaxation's first steps, and DFT finished it. No distortion of lower symmetry was looked for, except any that an order of spins or orbitals brings, so the crystal may be unstable against one.", "The hull is built from a list of measured and predicted phases of these elements, in the same method. Most of those were relaxed by a learned potential and then loosely by DFT, which in a few left the potential's cell as it was.", "In our tests the cohesive energies of 22 transition metals missed by 0.4 eV per atom on average, and a compound carries its elements' errors in proportion.", "A label such as In1 counts that element's sites, in the structure's order.", "The formation energy is relative to fcc Cu, fcc In and trigonal Se.", "r²SCAN+rVV10 puts Cu's and Ag's filled d levels too high, so such a compound's gap is typically 0.6 to 1.1 eV too narrow, and can close."], "caution": "Some of these results are doubtful; see the notes after them.", "values": {"formation_energy_eV_per_atom": -0.636, "energy_above_hull_meV_per_atom": 0, "cohesive_energy_eV_per_atom": 3.42, "band_gap_eV": 0.0, "states_at_fermi_level_per_eV_per_atom": 0.017, "unenhanced_sommerfeld_coefficient_mJ_per_K2_per_mol_of_atoms": 0.04, "density_g_per_cm3": 5.99, "volume_Å3_per_atom": 25.16, "magnetic_order": "none", "dimensions_of_bonding": 3, "is_polar": false, "nearest_neighbours_Å": {"Cu–Se": 2.45, "In–Se": 2.61}, "neighbours": {"Cu": "4 Se at 2.45 Å [CuSe₄ tetrahedron]", "In1": "4 Se at 2.61 Å [InSe₄ tetrahedron]", "In2": "6 Se (3 at 2.71 and 3 at 2.79 Å) [InSe₆ octahedron, angles 82 to 93°]", "Se1": "4 In (1 at 2.61 and 3 at 2.79 Å)", "Se2": "1 Cu at 2.45 Å and 3 In at 2.71 Å"}, "shortest_distances_of_other_pairs_Å": {"In–In": 3.75}, "lowest_mixture_of_other_formulas": [{"formula": "In2Se3", "space_group": "I4_1/amd", "share_of_atoms": 0.714, "formation_energy_eV_per_atom": -0.674, "structure_is_by_analogy": true}, {"formula": "CuInSe2", "space_group": "I-42d", "share_of_atoms": 0.286, "formation_energy_eV_per_atom": -0.537, "structure_is_from": "the Materials Project"}], "energy_above_that_mixture_meV_per_atom": -1}, "measured": ["Measured on CuIn5Se8 (phase not stated): band gap 1.15 eV.", "Measured on CuIn5Se8 (phase not stated): band gap 1.32 eV (ordered vacancy compound).", "Measured on CuIn5Se8 (phase not stated): optical gap 1.32 eV (ordered vacancy compound)."], "structure": {"cell": {"a": 11.21}, "sites": [["Cu", "4a", 0, 0, 0], ["In", "4c", 0.25, 0.25, 0.25], ["In", "16e", 0.6317, 0.6317, 0.6317], ["Se", "16e", 0.3843, 0.3843, 0.3843], ["Se", "16e", 0.8737, 0.8737, 0.8737]], "relaxed_in": "r²SCAN+rVV10", "before_relaxation": {"source": "a calculated one from the Alexandria database", "space_group": "F-43m", "cell": {"a": 11.399}, "sites": [["Cu", "4a", 0, 0, 0], ["In", "4c", 0.25, 0.25, 0.25], ["In", "16e", 0.6319, 0.6319, 0.6319], ["Se", "16e", 0.3848, 0.3848, 0.3848], ["Se", "16e", 0.8734, 0.8734, 0.8734]]}}, "notes_on_the_results": {"notes": ["The states at the Fermi level are averaged over about 0.1 eV. The mesh of k-points doesn't resolve so few, so they and the Sommerfeld coefficient are only rough.", "Through its 4 Se, Cu shares corners with 12 In. Through its 4 Se, In1 shares corners with 12 In (In–Se–In 120°). Through its 6 Se, In2 shares edges with 6 In, and corners with 3 Cu and 3 In (In–Se–In 120°).", "Another structure of this formula, one built by analogy with a form of AgIn₅Se₈, in space group C2, lies 2 meV per atom below the crystal, which counts as a tie, and its volume is about 9% larger.", "The relaxed crystal is itself among the listed phases, one built by analogy.", "No lower state came from starting with parallel spins.", "It has no gap, as the valence and conduction bands overlap, by at least 0.14 eV."], "on_the_method": {"known_error": "On compounds with a large volume per atom in our tests, it missed measured formation enthalpies by 0.06 eV per atom and volumes by 1.7% on average. Its competing phases and elements may have used any of our builds. Put on one zero, their energies agreed within 0.13 meV per atom in nine of ten, but about one magnetic run in fifty ended in another state."}}, "run_times": {"relaxation_and_ground_state": ["The learned potential PET-MAD, first guess at the structure, which DFT may not use (14 atoms): 10 s on 4 vCPUs (AMD EPYC).", "r²SCAN+rVV10 single point, 5 runs (14 atoms): from 15 s (5×5×5 k-mesh, light settings) to 33 s (7×7×7 k-mesh) on 4 vCPUs, summing to 1.9 min.", "r²SCAN+rVV10 relaxation (14 atoms, 5×5×5 k-mesh, 4 steps): 10 s on 16 vCPUs (AMD EPYC).", "r²SCAN+rVV10 single point with band energies, 2 runs (14 atoms, 5×5×5 k-mesh): 11 s (bands at 47 k-points) and 25 s (bands at 97 k-points) on 16 vCPUs (AMD EPYC).", "r²SCAN+rVV10 single point with band energies (14 atoms, 5×5×5 k-mesh, bands at 9 k-points): 26 s on 4 vCPUs (Intel Xeon).", "Together these used 22 vCPU-minutes."]}}